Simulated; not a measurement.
{"step": "Rh(C2H4)2(acac)* + O* → Rh(CH3C(O)CHC(CH2)O)(C2H4)2* + OH*", "covered_by": "O*, 14 in the cell, or 7.9 a nm²", "abbreviations": {"acac": "acetylacetonate, C5H7O2"}, "face": "Rh(211)", "about": "Part of a network of reactions for the thermal atomic layer deposition of Rh on itself. The slab was cut from the crystal at rev-vdW-DF2's lattice (a = 3.811 Å), and is 8.4 Å thick, with its lowest 50% of atoms held. It has (111) terraces three atoms wide, between (100) steps. In rev-vdW-DF2's tests of this slab with Cl, CO and an adatom, a finer k-mesh than the energies' moved an energy of adsorption by up to 0.02 eV (1.3%), a wider cell (where the site was the same) by 0.006 eV (0.4%), and more held layers by 0.03 eV (1.7%), where the percentages are of those energies' mean size. The clean slab has no moment in rev-vdW-DF2, but r²SCAN+rVV10 has a magnetic state that is 2 meV an atom lower, which isn't used.", "method": "Plane-wave PAW DFT in our DFT code. rev-vdW-DF2 made the structures and vibrations, from starts that learned potentials proposed, and r²SCAN+rVV10, optB88-vdW and RPBE are single points on those structures. optB88-vdW is close kin to rev-vdW-DF2, so their agreement shows little. RPBE has no dispersion, so it binds large fragments too weakly, to the slab and to each other. A star marks what is adsorbed. Energies are electronic, with no zero-point energy unless they say so. PET-MAD ran with D3 dispersion. The slab is Rh120, with its lowest 60 atoms held, in a cell of 1.78 nm² by 27.5 Å, with a dipole correction. Its k-mesh is 2×2 shifted for structures and 2×2 shifted for energies, which are extrapolated from a Gaussian smearing of 0.2 eV. Each energy had a search for lower electronic states. rev-vdW-DF2's also tested for a magnet, and the other methods have spin only where it found one. In a bond or a structure the slab's atoms are marked (s) and the layer's (l), and z is from the slab's highest atom under the layer alone. Atoms count as bonded within 1.22 times the sum of their covalent radii plus 0.1 Å, and hollows of different stacking aren't told apart. Wavenumbers are with the slab held still, so by the reduced mass the stretch of a bond to one of its atoms is too low, by up to about half where that atom is much the lighter. The layer is held still too, so the stretch of a heavy atom's bond to one of its light atoms can be several times too low. The layer's copies are spectators, and whatever the equation names is added to them. Every structure has that same count, which stay whole on the slab but are arranged anew, and its energy is taken against the layer alone, as its own search arranged it, which needn't be the lowest way. What is added can squeeze the spectators into the rest of a small cell, which can cost more than on a wide face at this coverage. Only a metal atom that is added, bare or in a complex, may bond to spectators, and not if one of its ligands is their like. Any other bond to one counts as another species, and so as another step. Whether such a layer would form, or last at a process's temperature, isn't tested here. Each reactant and product is at its lowest found, in a cell of its own with the whole layer. But Rh(C2H4)2(acac)* was sought by landing the free molecule, so a lower form may lie behind a barrier. A path may pass through such a form, and the values still count from the given one.", "the_layer_alone_in_rev-vdW-DF2": {"copies_by_their_bonds": {"O to 3 Rh": 13, "O to 2 Rh": 1}}, "search": "The learned potential PET-MAD began 18 scans and 40 guesses with the bonds half made, tried tops in 96 further arrangements of the spectators, and refined the lowest. A further search put DFT's top on the clean face among the spectators. DFT tried only the lowest few paths, and a lower one may exist. Moves between sites, of the spectators too, are taken to be faster than the step.", "known_errors": ["Against 15 barriers of small molecules on Ru, Rh, Ir and NiAl, derived from measurements (three are those of functionals that match molecular beams, one of them RPBE), the mean absolute error was 0.41 eV (46% of the mean size) in rev-vdW-DF2, 0.50 (55%) in r²SCAN+rVV10, 0.35 (39%) in optB88-vdW and 0.16 (18%) in RPBE. On average rev-vdW-DF2 put the 7 from the gas 0.56 eV (77%) too low, the 5 splittings on the surface 0.29 eV (31%) too low and the 3 recombinations 0.28 eV (22%) too high. In rev-vdW-DF2, 29 differences between them of over 0.2 eV (0.87 on average) were 58% off, and 86% had the right sign. So rev-vdW-DF2 missed our pass mark (0.2 eV and 25%, with differences under 50% off and 85% right in sign). RPBE met it. Trends between faces are barely tested. No measured case had a halogen, a precursor or a large ligand, or was on Mo or a silicide.", "In all 26 whole reactions that were checked against tabulated enthalpies (of metal halides, carbonyls and RuO₄), all four methods put the way from the gaseous precursor to the film too far uphill, by a mean 1.6 to 1.9 eV a molecule (47% to 57% of the mean size). Their spread doesn't show this error, and how it's shared among the steps is unknown.", "That check is of clean faces. Among spectators only two values were checked, water's binding among O on Ru and CO's barrier to burning among O on Rh (with 0.44 of a layer, against the measured 0.5), and the mean absolute error was 0.18 eV (20% of the mean size) in rev-vdW-DF2, 0.33 (37%) in r²SCAN+rVV10, 0.18 (21%) in optB88-vdW and 0.27 (30%) in RPBE. These are too few for a pass.", "A lower arrangement may exist. A fragment that is no step's reactant has seldom had such a start.", "Of 161 random states and tops on covered faces, a search twice as long from another seed found one lower by over 0.1 eV for 29 (18%), by 1.12 eV at most, and only a higher one for 25. It found one for 1 of the 2 that had none.", "In 14 random cases with no spin in the narrower cells, VASP's r²SCAN+rVV10 gave the saddles' heights over their two ends within 0.008 eV of this program's on average (1.0% of their mean size), and 0.04 eV at worst."], "outcome": "The top is a saddle that was converged on DFT's forces, with a negative curvature along its mode. DFT relaxations from its two sides gave the structures before and after it. Those could stop at 0.05 eV/Å, so either may be a shelf and no true minimum.", "top_above_the_reactants_eV": {"covered": {"rev-vdW-DF2": 1.43, "r²SCAN+rVV10": 1.04, "optB88-vdW": 1.72, "RPBE": 2.91, "range": "1.87 eV, 105% of their mean size (0.68 eV without RPBE)"}, "clean": {"rev-vdW-DF2": 0.9, "r²SCAN+rVV10": 0.92, "optB88-vdW": 0.94, "RPBE": 1.05}}, "rise_of_the_top_from_the_clean_face_eV": {"rev-vdW-DF2": 2.52, "r²SCAN+rVV10": 2.29, "optB88-vdW": 2.4, "RPBE": 3.29, "range": "1.00 eV, 38% of their mean size (0.23 eV without RPBE)", "signs": "agree"}, "rates": {"about": "By transition-state theory, at kT/h over the highest in free energy of the top and the two sides, with no tunnelling, diffusion or count of equivalent paths. Where two fragments meet, a constant is per site, and is to be multiplied by both coverages. The adsorbate's atoms vibrate harmonically on a rigid slab, with imaginary modes and those under 50 cm⁻¹ raised to that, which understates the entropy of what is loosely bound. They leave out the layer's own vibrations and the entropy of its arrangements. The products apart have no energy here, so no rise to them is counted.", "°C": [200, 300, 400], "forward": {"rev-vdW-DF2_zero_point_change_to_the_top_eV": -0.22, "rev-vdW-DF2_prefactor_over_the_top_at_300_°C_per_s": "2.6e+11", "log10_rate_constant_per_s": {"rev-vdW-DF2": [-1.6, 0.7, 2.3], "r²SCAN+rVV10": [2.6, 4.2, 5.3], "optB88-vdW": [-4.6, -1.8, 0.2], "RPBE": [-17.3, -12.3, -8.7], "range": [19.9, 16.5, 14.0], "range_without_RPBE": [7.2, 6.0, 5.1]}}}, "in_rev-vdW-DF2": {"apart": {"Rh(C2H4)2(acac)*": "C to 1 Rh", "O*": "O to 3 Rh"}, "along_the_path": {"before": {"eV_against_the_top_on_the_structures_mesh": -0.51, "parting_C23–H24_Å": 1.1, "forming_H24–O28_Å": 2.06, "bonded": "Rh to 2 Rh; C to 1 Rh (×3); H to 1 Rh; O to 1 Rh (×2); O to 2 Rh"}, "top": {"eV_against_the_top_on_the_structures_mesh": 0.0, "parting_C23–H24_Å": 1.36, "forming_H24–O28_Å": 1.3, "bonded": "Rh to 2 Rh; C to 1 Rh (×3); H to 1 Rh; O to 1 Rh (×2); O to 2 Rh"}, "after": {"eV_against_the_top_on_the_structures_mesh": -0.86, "parting_C23–H24_Å": 2.48, "forming_H24–O28_Å": 0.98, "bonded": "Rh to 3 Rh; C to 1 Rh (×3); H to 1 Rh; O to 1 Rh (×2); O to 2 Rh"}}, "at_the_top": {"bonds_to_the_slab_Å": {"Rh1–Rh(s)": [2.84, 2.91], "C11–Rh(s)": [2.43], "H13–Rh(s)": [1.92], "C18–Rh(s)": [2.21], "O19–Rh(s)": [2.11], "C20–Rh(s)": [2.19], "O27–Rh(s)": [2.17], "O28–Rh(s)": [1.97, 2.02]}, "own_bonds_Å": {"Rh1–C2": 2.12, "Rh1–C5": 2.13, "C2–C5": 1.41, "Rh1–C8": 2.1, "Rh1–C11": 2.19, "C8–C11": 1.42, "C14–C18": 1.51, "Rh1–O19": 2.19, "C18–O19": 1.35, "C18–C20": 1.45, "C20–C22": 1.45, "C22–C23": 1.43, "C23–H24": 1.36, "Rh1–O27": 2.11, "C22–O27": 1.33}, "bader_charge_e": -0.59, "bader_charges_e": {"Rh1": 0.64, "C2": -0.09, "C5": -0.07, "C8": -0.06, "C11": -0.15, "C14": 0.03, "C18": 0.55, "O19": -1.02, "C20": -0.09, "C22": 0.62, "C23": -0.13, "O27": -1.05, "O28": -0.81}, "work_function_eV": {"the_layer_alone": 5.82, "with_it": 4.91}, "wavenumbers_cm-1": "1463i 53 62 79 97 105 120 155 158 170 187 196 207 218 243 245 262 285 293 327 347 358 385 406 415 435 463 488 516 524 560 620 635 680 709 739 787 791 841 881 892 904 908 942 954 978 985 993 999 1005 1076 1127 1176 1188 1195 1211 1221 1256 1270 1285 1327 1355 1357 1390 1409 1410 1428 1451 1453 1476 2518 2932 2982 3003 3020 3026 3033 3042 3063 3082 3084 3101 3110 3123", "to_the_nearest_spectators_Å": ["H12–O(l) 2.50", "H3–O(l) 2.51", "H17–O(l) 2.55"], "structure_Å": "Rh1 0.00 0.00 1.79; C2 -2.07 0.41 1.99; H3 -2.32 1.48 2.00; H4 -2.60 -0.17 1.24; C5 -1.61 -0.24 3.16; H6 -1.78 -1.31 3.30; H7 -1.48 0.32 4.09; C8 0.83 1.32 3.19; H9 1.89 1.08 3.25; H10 0.29 1.29 4.14; C11 0.35 2.13 2.13; H12 -0.59 2.67 2.22; H13 1.17 2.77 1.67; C14 3.75 -2.32 2.45; H15 3.70 -2.07 3.52; H16 4.48 -1.66 1.97; H17 4.08 -3.36 2.34; C18 2.38 -2.11 1.84; O19 2.03 -0.81 1.80; C20 1.42 -3.19 1.80; H21 1.76 -4.13 2.24; C22 -0.02 -3.03 1.73; C23 -0.93 -3.98 2.28; H24 -1.77 -4.67 1.47; H25 -0.47 -4.77 2.88; H26 -1.80 -3.50 2.75; O27 -0.54 -1.94 1.16; O28 -2.91 -5.20 1.13; Rh(s) -0.70 0.53 -0.99; Rh(s) 1.95 -0.34 -0.26; Rh(s) 1.11 2.24 -0.17; Rh(s) 2.30 -2.97 -0.19; Rh(s) -0.04 -2.09 -0.95; Rh(s) -3.43 -6.81 0.01; Rh(s) -3.95 -4.05 -0.10; O(l) -1.22 4.38 0.50; O(l) -3.87 2.22 0.17; O(l) 4.24 -4.01 -0.12"}}, "notes": ["Rh(C2H4)2(acac)* is bound differently on the clean face (Rh to 2 Rh; C to 1 Rh (×3); H to 1 Rh; O to 1 Rh (×2)), so the two faces' values are of unlike states.", "Some of the clean face's values are from a cell of another width."], "doubts": ["Some of these results are doubtful; see the notes after them."], "notes_on_the_results": {"doubts": ["Rh(C2H4)2(acac)*, with the layer, moves an atom of the slab by about 0.85 Å, so it doesn't simply lie on the face as that was cut."]}, "run_times": ["a search for a fragment's layers with the learned potential PET-MAD (160 atoms): 5,590 s on 16 vCPUs (Intel Xeon).", "anneals by molecular dynamics, and relaxations with a learned potential, and not DFT (134 atoms): 45 s on one shared H100.", "relaxations with a learned potential, and not DFT (134 atoms): 1 s on one shared H100.", "rev-vdW-DF2 relaxation of a slab in our DFT code, 4 runs (134 atoms): 206 to 1,100 s each on 16 vCPUs (AMD EPYC, Intel Xeon).", "rev-vdW-DF2 single point on a slab in our DFT code, with a search for lower electronic states, 4 runs (134 to 162 atoms): 84 to 863 s each on 16 vCPUs (AMD EPYC).", "a search for a fragment's poses with the learned potential PET-MAD (147 atoms): 2,095 s on 16 vCPUs (AMD EPYC).", "a search for a step's saddles with the learned potential PET-MAD, 3 runs (148 to 162 atoms): 1,144 to 3,438 s each on 16 vCPUs (AMD EPYC).", "a search for a fragment's poses among spectators with the learned potential PET-MAD (161 atoms): 3,212 s on 16 vCPUs (AMD EPYC).", "rev-vdW-DF2 search for a saddle and its ends in our DFT code, with the learned potential PET-MAD choosing the steps, 3 runs (162 atoms): 1,745 to 2,697 s each on 16 vCPUs (AMD EPYC, Intel Xeon).", "r²SCAN+rVV10 single point on a slab in our DFT code, with a search for lower electronic states, 2 runs (134 to 162 atoms): 503 to 945 s each on 16 vCPUs (AMD EPYC, Intel Xeon).", "optB88-vdW single point on a slab in our DFT code, with a search for lower electronic states, 2 runs (134 to 162 atoms): 98 to 666 s each on 16 vCPUs (AMD EPYC, Intel Xeon).", "RPBE single point on a slab in our DFT code, with a search for lower electronic states, 2 runs (134 to 162 atoms): 69 to 97 s each on 16 vCPUs (AMD EPYC).", "rev-vdW-DF2 force constants of an adsorbate by finite differences in our DFT code, 5 runs (162 atoms): 1,762 to 5,642 s each on 16 vCPUs (AMD EPYC, Intel Xeon)."]}